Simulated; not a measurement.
{"formula": "RbNaTeBr6", "space_group": "P312", "property": "electric field gradients and quadrupole couplings", "method": {"name": "r²SCAN+rVV10", "program": "dft", "known_error": "In our tests on 74 crystals, 83 quadrupole couplings of various elements lay typically 10% from the measured ones, and within 25% four times in five, though small ones can be far off."}, "notes": ["The gradients are for atoms at rest. Vzz is the tensor's principal value of largest size. A coupling is the size of eQVzz/h, for the isotope's tabulated quadrupole moment Q (Stone, IAEA, INDC(NDS)-0833, 2021).", "Spin–orbit coupling is left out, which can move the gradients at and beside Te. In our tests it moved some heavy elements' by next to nothing, and Bi's in Bi₂Se₃ by over half.", "The remaining notes are on the crystal's structure and ground state.", "The gap of a halide in r²SCAN+rVV10 is typically 25 to 35% too narrow, by our tests.", "With spin–orbit coupling a gap in r²SCAN+rVV10 is usually too narrow, so it needn't be nearer the real one than the gap without."], "values": {"sites": {"Rb": {"Vzz_1e21_V_per_m2": -0.9, "asymmetry": 0.0, "isotope": "87Rb", "quadrupole_coupling_size_MHz": 2.9, "highest_NQR_line_MHz": 1.45}, "Na": {"Vzz_1e21_V_per_m2": 0.18, "asymmetry": 0.0, "isotope": "23Na", "quadrupole_coupling_size_MHz": 0.453, "highest_NQR_line_MHz": 0.227}, "Te": {"Vzz_1e21_V_per_m2": 0.27, "asymmetry": 0.0}, "Br": {"Vzz_1e21_V_per_m2": 38.9, "asymmetry": 0.11, "Vzz_axis": "towards a neighbouring Te", "isotope": "79Br", "quadrupole_coupling_size_MHz": 291, "highest_NQR_line_MHz": 146}}}, "structure": {"cell": {"a": 7.349, "c": 7.115}, "sites": [["Rb", "1a", 0, 0, 0], ["Na", "1d", "1/3", "2/3", 0.5], ["Te", "1f", "2/3", "1/3", 0.5], ["Br", "6l", 0.382, 0.0201, 0.7245]], "relaxed_in": "r²SCAN+rVV10", "starting_structure": "a calculated one from the Alexandria database"}, "ground_state": {"method": "r²SCAN+rVV10", "program": "dft", "energy_above_hull_meV_per_atom": 55, "magnetic_order": "none"}, "notes_on_the_results": {"notes": ["Among the atoms of Br, Vzz lies along 6 different directions.", "By Löwdin's projections, Br's p orbital along the axis of Vzz holds 1.57 electrons, and the two across it 1.95 each on average. These counts move charge from anions to cations, so they compare only between sites with like neighbours, and to about 0.03 electron. In our tests such counts followed large changes of a gradient, but not always those of about 10%."]}, "run_times": {"this_property": ["r²SCAN+rVV10 single point with electric field gradients (9 atoms, 150 k-points): 25 s on 4 vCPUs (Intel Xeon).", "r²SCAN+rVV10 single point (9 atoms, 150 k-points): 30 s on 4 vCPUs (Intel Xeon).", "Together these used 3.7 vCPU-minutes."]}}